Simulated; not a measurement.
{"formula": "Cu2MgAsSe4", "space_group": "I-42m", "property": "electric field gradients and quadrupole couplings", "method": {"name": "r²SCAN", "program": "dft", "known_error": "In our tests on 74 crystals, 83 quadrupole couplings of various elements lay typically 10% from the measured ones, and within 25% four times in five, though small ones can be far off."}, "notes": ["The gradients are for atoms at rest. Vzz is the tensor's principal value of largest size. A coupling is the size of eQVzz/h, for the isotope's tabulated quadrupole moment Q (Stone, IAEA, INDC(NDS)-0833, 2021)."], "caution": "Some of these results are doubtful; see the notes after them.", "values": {"sites": {"Cu": {"Vzz_1e21_V_per_m2": -1.6, "asymmetry": 0.0, "Vzz_axis": "along c", "isotope": "63Cu", "quadrupole_coupling_size_MHz": 8.49, "highest_NQR_line_MHz": 4.24}, "Mg": {"Vzz_1e21_V_per_m2": -0.01}, "As": {"Vzz_1e21_V_per_m2": 2.21, "asymmetry": 0.0, "isotope": "75As", "quadrupole_coupling_size_MHz": 16.6, "highest_NQR_line_MHz": 8.32}, "Se": {"Vzz_1e21_V_per_m2": 29.9, "asymmetry": 0.14}}}, "structure": {"cell": {"a": 5.756, "c": 11.331}, "sites": [["Cu", "4d", 0, 0.5, 0.25], ["Mg", "2a", 0, 0, 0], ["As", "2b", 0, 0, 0.5], ["Se", "8i", 0.2455, 0.2455, 0.3628]], "relaxed_in": "r²SCAN", "starting_structure": "a calculated one from the Alexandria database"}, "ground_state": {"method": "r²SCAN", "program": "dft", "energy_above_hull_meV_per_atom": 86, "magnetic_order": "none"}, "notes_on_the_results": {"notes": ["By Löwdin's projections, Cu's d orbitals hold 9.77 electrons, and dxy + dx²−y² − (dxz + dyz)/2 − dz² is −0.06, with z along the axis of Vzz. These counts move charge from anions to cations, so they compare only between sites with like neighbours, and to about 0.03 electron. A positive imbalance makes Vzz more positive, but uneven p orbitals, which aren't counted, often outweigh it.", "At Mg, As and Se, a coarser mesh of k-points may change the gradient by up to a quarter, or by 0.04 × 10²¹ V/m² where it is small.", "At Mg the asymmetry comes out as 0.00, and 25Mg's coupling and highest NQR line as 0.061 and 0.018 MHz. Only Vzz is given as a value, and it shows only that the gradient is near zero, since in a metal so small a one may be mostly the k-mesh's noise."]}, "run_times": {"this_property": ["r²SCAN single point with electric field gradients (8 atoms, 2,000 k-points): 18 s on 16 vCPUs (AMD EPYC).", "r²SCAN single point with electric field gradients (8 atoms, 1,024 k-points): 35 s on 4 vCPUs (AMD EPYC).", "r²SCAN single point (8 atoms, 432 k-points): 25 s on 4 vCPUs (AMD EPYC).", "Together these used 8.8 vCPU-minutes."]}}